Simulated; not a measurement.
{"formula": "KSi", "space_group": "I4_1/acd", "property": "band gap", "method": {"name": "HSE06, without phonons or spin–orbit coupling, but for the values that name the coupling", "program": "dft", "known_error": "In our tests on 150 semiconductors to which it gave 1 to 4 eV, HSE06 missed the measured gap by 0.3 eV on average, and was up to about 1 eV too narrow in ionic ones."}, "notes": ["Coordinates of k are in the reciprocal axes of the conventional cell.", "The remaining notes are on the crystal's structure and ground state.", "A real form can lie above another if it is made at high pressure or temperature. DFT can also misrank two forms, as r²SCAN puts rutile above anatase, and hcp Co above bcc."], "caution": "The crystal's structure or ground state is in some doubt; see the notes after the results.", "structure": {"origin_choice": 2, "cell": {"a": 10.585, "c": 17.207}, "sites": [["K", "16e", 0.1427, 0, 0.25], ["K", "16f", 0.1221, 0.3721, 0.125], ["Si", "32g", 0.0614, 0.1531, 0.4242]], "relaxed_in": "r²SCAN", "starting_structure": "a calculated one from the Materials Project"}, "values": {"band_gap_eV": 1.76, "gap_type": "indirect", "valence_top_at": "Γ", "conduction_bottom_at": "zone-boundary point k = (0.5, 0.5, 0)", "least_direct_gap_eV": 1.96, "least_direct_gap_at": "zone-boundary point k = (0.5, 0.5, 0)", "band_gap_with_spin_orbit_eV": 1.76}, "ground_state": {"method": "r²SCAN", "program": "dft", "energy_above_hull_meV_per_atom": 15, "band_gap_eV": 1.53, "magnetic_order": "none"}, "notes_on_the_results": {"notes": ["Spin–orbit coupling doesn't change the gap in r²SCAN on this structure, and so is taken not to change HSE06's.", "The remaining notes are on the crystal's structure and ground state.", "The crystal lies 15 meV per atom above another structure of this formula, a measured one (COD 8102921) in space group P-43n."]}, "run_times": {"this_property": ["HSE06 single point with band energies (32 atoms, 16 k-points, bands at 3 k-points): 30 s on 32 vCPUs (AMD EPYC).", "r²SCAN+SOC single point with band energies (32 atoms, 16 k-points, with a search for the band edges over many further k-points): 33 s on 16 vCPUs (AMD EPYC).", "Together these used 25 vCPU-minutes.", "Of these, the runs added for a study of the band edges with spin–orbit coupling (methods run: r²SCAN+SOC) used 8.8 vCPU-minutes.", "A calculation may also rest on runs that weren't added for it."]}}